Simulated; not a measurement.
{"formula": "ZrO2", "space_group": "P2_1/c", "property": "surface energy and band edges", "of": {"face": "(1 0 -1)", "termination": "O, with Zr at 0.63 Å beneath it as cut"}, "method": {"name": "r²SCAN on a slab", "program": "dft"}, "notes": ["The cut breaks 16.9 Zr–O (2.05 to 2.27 Å) bonds per nm², for the two new faces together.", "The slab is bare and stoichiometric. A learned potential (PET-OMat) chose its cut and starting positions, from which r²SCAN relaxed it.", "The remaining notes are on the crystal's structure and ground state.", "The gap in r²SCAN is typically 20 to 30% too narrow, by our tests."], "caution": "Some of these results are doubtful; see the notes after them.", "values": {"surface_energy_J_per_m2": null, "ionisation_energy_eV": null, "electron_affinity_eV": null}, "structure": {"cell": {"a": 5.154, "b": 5.226, "c": 5.332, "beta": 99.41}, "sites": [["Zr", "4e", 0.2239, 0.0422, 0.2903], ["O", "4e", 0.0503, 0.7428, 0.5224], ["O", "4e", 0.4313, 0.1673, 0.6551]], "relaxed_in": "r²SCAN", "starting_structure": "a measured one from the Crystallography Open Database", "slab": {"atoms": 36, "thickness_A": 12.0, "surface_cell": {"a": 5.23, "b": 6.78, "gamma": 90.0}}}, "ground_state": {"method": "r²SCAN", "program": "dft", "energy_above_hull_meV_per_atom": 0, "magnetic_order": "none"}, "notes_on_the_results": {"notes": ["More than 3.5 Å below the face, neighbouring atoms move 0.7 Å against each other as the slab relaxes, so it may no longer be a piece of this crystal. So its figures are unreliable, and none is given as a value."], "on_the_method": {"known_error": "None applies, since it gives no value."}}, "run_times": {"this_property": ["The learned potential PET-OMat, first guess at the structure, which DFT may not use (12 atoms): 15 s on 4 vCPUs (AMD EPYC).", "The learned potential PET-OMat, screening and relaxations of candidate slabs, 3 runs (at most 128 atoms): from 61 s (1 face) to 3.5 min (14 faces) on 16 vCPUs, summing to 5.8 min.", "r²SCAN relaxation in a fixed cell, 5 runs (cell with vacuum): from 56 s (36 atoms, 16 k-points, 7 steps) to 2.1 min (36 atoms, 12 k-points, 15 steps) on 16 vCPUs (AMD EPYC), summing to 7.3 min.", "r²SCAN single point, 3 runs (cell with vacuum): from 12 s (36 atoms, 16 k-points) to 25 s (72 atoms, 9 k-points) on 16 vCPUs (AMD EPYC), summing to 53 s.", "r²SCAN single point, 7 runs: from 4 s (12 atoms, 80 k-points) to 30 s (36 atoms, 12 k-points, cell with vacuum) on 4 vCPUs (AMD EPYC), summing to 94 s.", "r²SCAN single point with band energies, 2 runs (cell with vacuum): 27 s (36 atoms, 16 k-points, bands at 38 k-points) and 69 s (72 atoms, 9 k-points, bands at 20 k-points) on 16 vCPUs (AMD EPYC).", "r²SCAN single point with band energies, 2 runs (12 atoms, bands at 1 k-point): 3 s (40 k-points) and 4 s (54 k-points) on 4 vCPUs (AMD EPYC).", "HSE06 single point with band energies (12 atoms, 40 k-points, bands at 3 k-points): 41 s on 16 vCPUs (AMD EPYC).", "HSE06 single point, 2 runs (cell with vacuum): 5.7 min (24 atoms, 9 k-points) and 6.3 min (48 atoms, 4 k-points) on 16 vCPUs.", "Together these used 7.7 vCPU-hours.", "These runs were for 3 cuts of its faces together."]}}